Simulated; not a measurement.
{"formula": "BaPd2Sn3", "space_group": "C2/m", "property": "plasma frequency and Fermi velocity", "method": {"name": "r²SCAN", "program": "The DFT code and BoltzTraP2 26.3.1", "known_error": "In our tests on 28 metals, its plasma frequencies missed the measured ones by 13% in the median and were mostly too high, most of all in the magnets Fe and FeSn, at 1.7 and 2.6 times the measured."}, "notes": ["BoltzTraP2 interpolated the bands from 3172 irreducible k-points. The sums over the Fermi surface are at 300 K, without spin–orbit coupling. The plasma frequency is Drude's, unscreened. All electrons are taken to have one mean free path λ, which isn't calculated. Correlations that make electrons heavier are left out."], "values": {"plasma_frequency_eV": 3.17, "rms_fermi_velocity_1e5_m_per_s": 4.93, "resistivity_times_mean_free_path_1e-16_ohm_m2": 25.3, "lowest_plasma_frequency_eV": 2.59, "highest_plasma_frequency_eV": 3.86, "resistivity_times_mean_free_path_along_best_axis_1e-16_ohm_m2": 18.0, "resistivity_times_mean_free_path_along_worst_axis_1e-16_ohm_m2": 35.8}, "structure": {"cell": {"a": 17.982, "b": 4.629, "c": 11.132, "beta": 107.69}, "sites": [["Ba", "2a", 0, 0, 0], ["Ba", "4i", 0.1564, 0, 0.7041], ["Pd", "4i", 0.1961, 0, 0.1125], ["Pd", "4i", 0.3567, 0, 0.5575], ["Pd", "4i", 0.4853, 0, 0.2309], ["Sn", "2d", 0, 0.5, 0.5], ["Sn", "4i", 0.0448, 0, 0.352], ["Sn", "4i", 0.2171, 0, 0.3767], ["Sn", "4i", 0.3333, 0, 0.0482], ["Sn", "4i", 0.3699, 0, 0.809]], "relaxed_in": "r²SCAN", "starting_structure": "a calculated one from the Alexandria database"}, "ground_state": {"method": "r²SCAN", "program": "dft", "energy_above_hull_meV_per_atom": 67, "magnetic_order": "none"}, "notes_on_the_results": {"notes": ["The plasma frequency is 3.86 eV along b, 2.93 along [10−1] and 2.59 at 26° from the normal to the ab plane, with a root mean square of 3.17. On their own k-mesh, these sums have 0.39 states per eV and atom at the Fermi level.", "The resistivity times λ is 18.0 × 10⁻¹⁶ Ω m² along b, 28.5 at 3° from [10−1] and 35.8 at 24° from the normal to the ab plane, with a harmonic mean of 25.3."]}, "run_times": {"this_property": ["r²SCAN single point with band energies, 13 runs (18 atoms, 120 k-points): from 18 s (bands at 58 k-points) to 1.9 min (bands at 793 k-points) on 16 vCPUs, summing to 19 min.", "BoltzTraP2, band interpolation and Boltzmann transport, 4 runs (18 atoms, 8 bands): from 2 s (58 irreducible k-points) to 5 s (946 irreducible k-points) on 4 vCPUs (AMD EPYC), summing to 12 s.", "BoltzTraP2, band interpolation and Boltzmann transport (18 atoms, 8 bands, 3,172 irreducible k-points): 22 s on 32 vCPUs (AMD EPYC).", "Together these used 5.2 vCPU-hours."]}}